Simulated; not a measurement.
{"formula": "C10H11NO4", "space_group": "P-1", "property": "refractive index and optical absorption", "method": {"name": "r²SCAN+rVV10 by independent particles, moved to HSE06's gap, without excitons, local fields, phonons or spin–orbit coupling", "program": "dft", "known_error": "In our tests on three crystals of molecules or rare-gas atoms the refractive index was 6 to 9% too high, partly because their relaxed cells are denser than the measured ones."}, "notes": ["Local fields, which are strong in a molecule or a molecular ion, would lower the index most along its bonds, and can halve the birefringence, though they hardly changed a carbonate's.", "The onsets rest on HSE06's gap, which is too narrow in such crystals, and leave out excitons, which lower a real edge and so take back much of that error, or reverse it. In our two tests, that gap lay 0.3 and 0.4 eV above the measured edge of absorption.", "Coordinates of k are in the reciprocal axes of the conventional cell.", "The remaining notes are on the crystal's structure and ground state.", "In a crystal of molecules, the gap in r²SCAN+rVV10 was typically 35 to 45% narrower than by G₀W₀ in our tests."], "structure": {"cell": {"a": 6.472, "b": 7.012, "c": 10.397, "alpha": 95.39, "beta": 92.74, "gamma": 97.31}, "sites": [["C", "2i", 0.0515, 0.2744, 0.0367], ["C", "2i", 0.228, 0.2088, 0.7571], ["C", "2i", 0.2254, 0.861, 0.667], ["C", "2i", 0.2357, 0.0564, 0.6479], ["C", "2i", 0.23, 0.7241, 0.5625], ["C", "2i", 0.2504, 0.1146, 0.5235], ["C", "2i", 0.2487, 0.7865, 0.4403], ["C", "2i", 0.2586, 0.98, 0.4185], ["C", "2i", 0.268, 0.2836, 0.9872], ["C", "2i", 0.4277, 0.2256, 0.0814], ["H", "2i", 0.0034, 0.1325, 0.0688], ["H", "2i", 0.0613, 0.6986, 0.0386], ["H", "2i", 0.0514, 0.3835, 0.1187], ["H", "2i", 0.2127, 0.8152, 0.763], ["H", "2i", 0.2208, 0.5727, 0.577], ["H", "2i", 0.2558, 0.266, 0.5094], ["H", "2i", 0.2735, 0.0231, 0.3219], ["H", "2i", 0.318, 0.4261, 0.9568], ["H", "2i", 0.3804, 0.0792, 0.1067], ["H", "2i", 0.4423, 0.3256, 0.1693], ["H", "2i", 0.4204, 0.771, 0.9601], ["O", "2i", 0.1955, 0.3723, 0.7409], ["O", "2i", 0.2612, 0.1446, 0.8714], ["O", "2i", 0.2451, 0.4725, 0.3493], ["O", "2i", 0.3032, 0.7028, 0.2256], ["N", "2i", 0.2657, 0.6438, 0.3306]], "relaxed_in": "r²SCAN+rVV10", "starting_structure": "a measured one from the Crystallography Open Database"}, "values": {"refractive_index_at_long_wavelengths": 1.76, "electronic_permittivity": 3.09, "refractive_index_at_589_nm": 1.82, "refractive_index_at_589_nm_by_polarisation": {"nearly perpendicular to the bc plane": 1.52, "at 40° from b": 1.9, "at 46° from c": 1.99}, "birefringence_at_long_wavelengths": 0.384, "birefringence_at_589_nm": 0.464, "abbe_number": 16, "onset_of_direct_absorption_at_1_per_μm_eV": 3.79, "onset_above_band_gap_eV": 0.01, "onset_of_direct_absorption_at_10_per_μm_eV": 3.79, "direct_absorption_at_589_nm_per_μm": 0, "efficiency_of_an_ideal_solar_cell_0.5_μm_thick_by_direct_absorption_percent": 0.3}, "ground_state": {"method": "r²SCAN+rVV10", "program": "dft", "energy_above_hull_meV_per_atom": 304, "magnetic_order": "none"}, "notes_on_the_results": {"notes": ["Every transition is moved up by 0.82 eV, which makes the least direct gap 3.79 eV, as in HSE06. That is also its band gap, to within 0.02 eV.", "The transition across r²SCAN+rVV10's least direct gap, at a point near k = (0.13, −0.39, 0.25), is weak: its Kane energy 2|p|²/m is 0.41 eV, as a mean over polarisations. The first transition at that point whose mean Kane energy is 1 eV or more lies 1.37 eV higher. But absorption is strong just above that gap, so the transition across the least direct gap doesn't describe the edge.", "Some polarisation reaches 1 per μm at 3.79 eV, and at 3.89 eV all of them do, a spread of 0.09 eV. The first polarisation lies at 41° from b and the last at 17° from a, 88° apart.", "Up to 11 eV, the mean ε₂, smoothed by 0.1 eV, has 5 peaks, of which the lowest in energy and the most prominent are 2.9 at 4.0 eV, 1.9 at 5.2 eV, 4.1 at 6.3 eV and 1.3 at 8.1 eV.", "The remaining notes are on the crystal's structure and ground state.", "Its volume ends 7% smaller than in the measured structure from which it began. The calculation leaves out thermal and zero-point expansion."]}, "run_times": {"this_property": ["HSE06 single point with band energies (52 atoms, 24 k-points, bands at 9 k-points): 15 s on 32 vCPUs (AMD EPYC).", "r²SCAN+rVV10 single point with independent-particle optics (52 atoms, 40 k-points, 198 bands, k·p interpolation between the k-points): 28 s on 16 vCPUs (AMD EPYC).", "r²SCAN+rVV10 single point with independent-particle optics (52 atoms, 40 k-points, 1 k-point for the optics, 71 empty bands): 16 s on 16 vCPUs (AMD EPYC).", "Together these used 20 vCPU-minutes."]}}